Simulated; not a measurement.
{"formula": "Li2SrI4", "space_group": "C2/m", "property": "relaxed structure and formation energy", "method": {"name": "r²SCAN+rVV10", "program": "our DFT code"}, "notes": ["A learned potential took the relaxation's first steps, and DFT finished it. No distortion of lower symmetry was looked for, except any that an order of spins or orbitals brings, so the crystal may be unstable against one.", "The values with spin–orbit coupling rest on a further run, with no atom moved. All the others leave it out. In our tests on six compounds, our DFT code and VASP differed by 0.01 eV per atom on average in the coupling's effect on the formation energy.", "The hull is built from a list of measured and predicted phases of these elements, in the same method. Most of those were relaxed by a learned potential and then loosely by DFT, which in a few left the potential's cell as it was.", "A label such as I1 counts that element's sites, in the structure's order.", "The formation energy is relative to bcc Li, fcc Sr (ferromagnetic in r²SCAN+rVV10, unlike the real metal; the moments lower that metal by about 8 meV per Sr atom) and solid I₂.", "Our list of phases has no other structure of this formula, so none was compared.", "The gap of a halide in r²SCAN+rVV10 is typically 25 to 35% too narrow, by our tests.", "With spin–orbit coupling a gap in r²SCAN+rVV10 is usually too narrow, so it needn't be nearer the real one than the gap without."], "structure": {"cell": {"a": 14.911, "b": 4.768, "c": 7.691, "beta": 103.32}, "sites": [["Li", "4i", 0.3173, 0, 0.4064], ["Sr", "2a", 0, 0, 0], ["I", "4i", 0.1292, 0, 0.411], ["I", "4i", 0.3696, 0, 0.0907]], "relaxed_in": "r²SCAN+rVV10", "before_relaxation": {"source": "a calculated one from the Alexandria database", "space_group": "C2/m", "cell": {"a": 15.236, "b": 4.823, "c": 7.936, "beta": 102.5}, "sites": [["Li", "4i", 0.3226, 0, 0.4198], ["Sr", "2a", 0, 0, 0], ["I", "4i", 0.1344, 0, 0.3963], ["I", "4i", 0.3777, 0, 0.1115]]}}, "values": {"formation_energy_eV_per_atom": -1.588, "energy_above_hull_meV_per_atom": 26, "cohesive_energy_eV_per_atom": 3.16, "band_gap_eV": 4.46, "gap_is_direct": false, "least_direct_gap_eV": 4.63, "density_g_per_cm3": 3.8, "volume_Å3_per_atom": 38.0, "magnetic_order": "none", "formation_energy_with_spin_orbit_eV_per_atom": -1.571, "band_gap_with_spin_orbit_eV": 4.2, "least_direct_gap_with_spin_orbit_eV": 4.41, "dimensions_of_bonding": 3, "is_polar": false, "nearest_neighbours_Å": {"Li–I": 2.72, "Sr–I": 3.25}, "neighbours": {"Li": "4 I (1 at 2.72, 2 at 2.79 and 1 at 2.81 Å) [LiI₄ tetrahedron, angles 99 to 120°]", "Sr": "6 I (4 at 3.25 and 2 at 3.30 Å) [SrI₆ octahedron, angles 86 to 94°]", "I1": "3 Li (2 at 2.79 and 1 at 2.81 Å) and 1 Sr at 3.30 Å", "I2": "1 Li at 2.72 Å and 2 Sr at 3.25 Å"}, "shortest_distances_of_other_pairs_Å": {"Li–Li": 3.62}, "lowest_mixture_of_other_formulas": [{"formula": "LiI", "space_group": "Fm-3m", "share_of_atoms": 0.571, "formation_energy_eV_per_atom": -1.365, "structure_is_from": "the Materials Project"}, {"formula": "SrI2", "space_group": "Pnma", "share_of_atoms": 0.429, "formation_energy_eV_per_atom": -1.944, "structure_is_from": "the Materials Project"}], "energy_above_that_mixture_meV_per_atom": 26}, "notes_on_the_results": {"notes": ["Through its 4 I, Li shares edges with 2 Li, and corners with 2 Li (Li–I–Li 117°) and 5 Sr. Through its 6 I, Sr shares edges with 2 Sr, and corners with 10 Li.", "No moments survive from a start with parallel spins.", "The band gap is indirect, from Γ to the zone-boundary point k = (1, 0, 0). The least direct gap lies at the zone-boundary point k = (1, 0, 0). Here k is in the reciprocal axes of the conventional cell."], "on_the_method": {"known_error": "On compounds with a large volume per atom in our tests, it missed measured formation enthalpies by 0.06 eV per atom and volumes by 1.7% on average. Its competing phases and elements may have used any of our builds. Put on one zero, their energies agreed within 0.13 meV per atom in nine of ten, but about one magnetic run in fifty ended in another state."}}, "run_times": {"relaxation_and_ground_state": ["The learned potential PET-MAD, first guess at the structure, which DFT may not use (7 atoms): 18 s on 4 vCPUs (AMD EPYC).", "Our DFT code, r²SCAN+rVV10 single point, 2 runs (7 atoms): 6 s (30 k-points) and 9 s (36 k-points, spin-polarised) on 4 vCPUs.", "Our DFT code, r²SCAN+rVV10 relaxation (7 atoms, 36 k-points, 7 steps): 16 s on 4 vCPUs (AMD EPYC).", "Our DFT code, r²SCAN+rVV10 relaxation (7 atoms, 144 k-points, 2 steps): 6 s on 16 vCPUs (AMD EPYC).", "Our DFT code, r²SCAN+rVV10 single point with band energies (7 atoms, 36 k-points, bands at 100 k-points): 6 s on 16 vCPUs (AMD EPYC).", "Our DFT code, r²SCAN+rVV10 single point with band energies, 2 runs (7 atoms, 36 k-points): 10 s (bands at 17 k-points) and 13 s (bands at 21 k-points) on 4 vCPUs (Intel Xeon).", "Our DFT code, r²SCAN+rVV10+SOC single point with band energies, 2 runs (7 atoms, 30 k-points): 6 s (bands at 11 k-points) and 10 s (with a search for the band edges over many further k-points) on 16 vCPUs.", "Together these used 12 vCPU-minutes."]}}